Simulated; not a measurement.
{"material": "amorphous SiO₂/largely crystalline HfO₂ with an oxide layer of 75% Nd and 25% In", "family": "dipole layers between amorphous silica and largely crystalline hafnia", "design": {"dopant": "In", "codopant": "Nd", "share": 75}, "added_cations_1e14_per_cm2": {"In": 1.81, "Nd": 5.44}, "method": "Learned potentials made this structure. NEP89 quenched the two films, and PET-MAD relaxed them, and then, with every mass set to 25 u, melted the middle of the stack at 5000 K, held it at 3200 K for 4.5 ps, cooled it to 1400 K in 9 ps and then to 100 K, and relaxed it. r²SCAN in our DFT code at 500 eV (PAW, Γ point, dipole correction) then relaxed it for up to 12 steps, towards 0.12 eV/Å. Atoms tagged 0 stayed where the potentials put them, and those tagged 2 moved as one body. The undoped stacks' and crystalline oxides' values were calculated beforehand in our DFT code, with the same PAW files. A threshold shift is the vacuum step of a blank, which is the same stack with a layer of HfO₂, less this stack's. The learned potential is poor for open 4f shells, so it melted La in place of Nd, and only the DFT relaxation tells the two apart. There Nd is trivalent, with its 4f electrons held in the core, so their levels are left out of the gap.", "check_against_measurements": "This method missed its check: for six elements, differences between mean shifts were 0.32 V off, where 0.25 was allowed and predicting no change gives 0.44. That supports a large change's direction, and not its size. The other quantities are unchecked. No measured shift was compared for In. No measured shift was compared for Nd.", "limits": "There is no silicon channel, gate metal or fixed charge, and the layer was put at the interface by hand. The potentials have no explicit long-range electrostatics. PET-MAD's energies favour large dipoles more than r²SCAN's do, so it probably exaggerates differences between layers. The slab's free faces can set its gap. The melt's height is fixed by an assumed volume for each oxide, which the added thickness mostly repeats.", "note": "This is one small glass. Its step scatters from glass to glass by 0.6 to 1.2 V, depending on the layer, so only the mean of many is a prediction. A state's shares are as our DFT code divides it among the atoms, and another division would give other shares.", "caution": "Some of these results are doubtful; see the notes after them.", "zero_of_the_shifts": "The blank only adds HfO₂ to HfO₂, which should shift nothing, yet its vacuum step lies 0.26 ± 0.05 V from that of the stack with no layer, for an unknown cause. So the zero of these shifts is unsure by about that much, and those from the blank were mostly more negative than the measured ones.", "threshold_shift_of_all_cells_V": {"mean": -0.506, "standard_error": 0.07, "cells": 128, "mean_from_the_stack_with_no_layer": -0.242}, "r2SCAN": {"vacuum_step_hafnia_less_silica_eV": -1.492, "slab_gap_eV": 4.204, "highest_filled_state_shares": {"Si": 0.02, "O": 0.95, "Hf": 0.01, "Nd": 0.01, "In": 0.01}, "lowest_empty_state_shares": {"Si": 0.08, "O": 0.59, "Hf": 0.04, "Nd": 0.06, "In": 0.24}, "threshold_shift_V": -0.53, "largest_force_left_eV_per_angstrom": 0.111, "dopants": {"In": {"effective_coordination_number": 4.87, "oxygen_bond_angstrom": 2.151, "share_of_its_oxygens_on_Si": 0.78, "share_of_its_oxygens_on_Hf": 0.11}, "Nd": {"effective_coordination_number": 5.52, "oxygen_bond_angstrom": 2.382, "share_of_its_oxygens_on_Si": 0.41, "share_of_its_oxygens_on_Hf": 0.59}}, "Si_O_Si_bridges": 41, "oxygens_on_one_Si": 14, "O_O_bonds": 0}, "structure_from_the_learned_potentials": {"cell_angstrom": [10.5, 10.5, 30.0], "elements": "Si O Si O Si O Si Si O O O Si O Si O O O Si O O O O Si O Si O O O O Si O O O O O O Si Si Si Si Si O O O O O Si O O O O O O O O O Si O O O Si Si O O O Si O Si O O Si Si O O Hf Hf O O Hf O Hf O O O O Hf Hf O Hf O Hf O O Hf O O O O O Hf O Hf O O O O Hf O O O O Hf O O Hf O O Hf Hf O O Hf O Hf Hf O Hf O O O Hf O O O Hf O O O O O O Hf Hf O O O Nd O Nd O In Nd O O In O O Nd Nd O O O Nd O", "tags": "01010000111111011111110110011001001011101000011110000010000101001101001012122112212112211222111221112121111122121111221112221212122122122212122211111111111111111111", "positions_angstrom": [[3.743, 9.258, 7.597], [4.203, 1.248, 11.03], [0.996, 9.025, 6.756], [0.815, 3.897, 12.768], [5.669, 6.847, 7.763], [3.729, 0.395, 7.811], [1.188, 6.043, 6.436], [9.689, 3.949, 6.205], [8.579, 8.266, 13.585], [1.125, 8.094, 10.715], [6.101, 8.971, 12.635], [8.741, 1.546, 9.631], [0.88, 8.695, 13.322], [0.65, 5.172, 11.814], [6.398, 7.084, 9.188], [7.835, 7.677, 11.166], [1.167, 2.836, 18.609], [7.651, 3.618, 11.234], [0.39, 4.734, 10.274], [9.233, 0.854, 10.982], [6.24, 2.826, 11.124], [8.48, 3.369, 12.588], [3.985, 4.706, 6.558], [5.158, 10.111, 14.768], [2.912, 0.532, 11.659], [5.349, 4.508, 5.632], [6.988, 3.467, 7.466], [8.594, 3.147, 9.99], [2.008, 1.558, 12.532], [10.188, 5.199, 8.871], [9.614, 4.097, 7.832], [10.119, 0.572, 13.962], [8.946, 6.193, 9.155], [3.477, 3.138, 6.796], [1.875, 3.512, 15.359], [4.702, 2.614, 8.878], [5.231, 1.11, 15.438], [9.204, 7.647, 14.957], [4.736, 2.685, 10.525], [4.295, 1.884, 7.493], [4.705, 9.19, 13.499], [2.595, 9.152, 6.448], [4.532, 5.652, 7.808], [8.241, 4.316, 5.5], [0.747, 9.041, 8.366], [3.85, 3.838, 11.266], [0.874, 7.548, 12.2], [8.008, 7.462, 16.002], [1.96, 6.227, 12.192], [8.18, 1.117, 6.461], [0.695, 7.567, 6.089], [9.844, 1.242, 8.471], [0.072, 10.287, 6.268], [0.232, 5.026, 5.619], [1.995, 10.462, 10.435], [2.716, 5.594, 6.033], [6.854, 4.629, 6.314], [5.634, 1.477, 6.681], [7.288, 1.22, 8.872], [6.619, 6.518, 13.321], [9.772, 1.103, 6.819], [7.295, 7.842, 12.683], [5.046, 8.304, 7.261], [3.22, 8.6, 8.99], [7.18, 5.174, 10.879], [7.656, 6.513, 10.071], [6.85, 6.189, 6.824], [1.766, 9.08, 9.628], [0.929, 5.877, 8.047], [10.278, 2.436, 6.021], [0.524, 9.87, 14.485], [7.044, 1.832, 7.376], [4.751, 1.064, 17.013], [2.916, 2.996, 22.488], [5.216, 1.208, 19.149], [1.667, 6.488, 24.074], [5.77, 4.743, 24.498], [9.238, 8.262, 20.917], [2.49, 10.032, 20.334], [0.521, 4.739, 24.5], [1.668, 2.991, 24.074], [3.966, 1.281, 20.796], [8.166, 2.99, 22.488], [9.409, 6.406, 18.807], [6.526, 10.136, 18.753], [9.579, 8.239, 22.97], [6.918, 2.991, 24.075], [6.037, 4.842, 17.12], [2.537, 2.966, 20.339], [0.523, 8.239, 24.494], [4.33, 8.243, 22.97], [5.445, 9.992, 22.684], [4.07, 4.69, 20.82], [0.864, 5.116, 15.89], [9.914, 4.325, 16.834], [0.523, 1.241, 24.497], [8.164, 6.494, 22.488], [9.207, 1.183, 20.72], [9.364, 4.739, 20.849], [5.267, 4.565, 18.918], [2.964, 4.744, 24.446], [5.207, 8.395, 18.927], [0.193, 6.487, 22.684], [4.132, 2.032, 14.739], [4.077, 8.22, 20.861], [1.681, 8.098, 19.972], [7.914, 9.904, 20.364], [5.675, 8.246, 17.055], [0.195, 2.991, 22.684], [2.914, 9.99, 22.486], [1.578, 4.878, 20.227], [9.58, 4.739, 22.971], [1.424, 1.258, 20.612], [6.836, 7.997, 20.067], [10.283, 1.218, 18.93], [3.928, 9.994, 18.946], [8.215, 1.244, 24.446], [1.666, 9.989, 24.071], [8.224, 6.518, 20.409], [6.69, 1.208, 20.669], [3.897, 2.971, 18.802], [9.58, 1.242, 22.97], [5.772, 1.241, 24.5], [6.916, 6.492, 24.073], [7.784, 2.96, 20.428], [2.965, 8.241, 24.445], [2.918, 6.491, 20.4], [2.964, 1.243, 24.439], [6.494, 2.792, 18.735], [8.212, 4.742, 24.443], [4.33, 4.742, 22.971], [6.84, 4.896, 20.167], [8.215, 8.242, 24.446], [8.164, 9.993, 22.489], [0.002, 4.662, 18.918], [5.444, 2.992, 22.686], [2.915, 6.492, 22.488], [5.773, 8.244, 24.497], [4.197, 7.743, 13.967], [0.191, 9.99, 22.684], [6.821, 1.417, 15.54], [4.332, 1.241, 22.968], [6.918, 9.991, 24.075], [5.444, 6.493, 22.683], [4.295, 6.464, 18.859], [9.26, 1.258, 17.144], [7.919, 3.142, 16.726], [9.15, 9.804, 18.776], [5.622, 6.518, 15.527], [1.766, 10.288, 15.392], [10.126, 1.987, 12.487], [7.701, 9.897, 16.655], [4.126, 4.945, 13.938], [10.14, 6.445, 12.142], [2.955, 3.277, 13.452], [9.1, 3.109, 18.946], [3.55, 9.822, 12.546], [0.334, 8.231, 18.097], [2.402, 1.583, 16.624], [1.298, 10.394, 18.484], [1.336, 5.935, 17.618], [10.321, 6.487, 14.893], [4.513, 6.006, 12.128], [10.029, 8.983, 15.572]]}, "structure_after_r2SCAN": {"cell_angstrom": [10.5, 10.5, 30.0], "elements": "Si O Si O Si O Si Si O O O Si O Si O O O Si O O O O Si O Si O O O O Si O O O O O O Si Si Si Si Si O O O O O Si O O O O O O O O O Si O O O Si Si O O O Si O Si O O Si Si O O Hf Hf O O Hf O Hf O O O O Hf Hf O Hf O Hf O O Hf O O O O O Hf O Hf O O O O Hf O O O O Hf O O Hf O O Hf Hf O O Hf O Hf Hf O Hf O O O Hf O O O Hf O O O O O O Hf Hf O O O Nd O Nd O In Nd O O In O O Nd Nd O O O Nd O", "tags": "01010000111111011111110110011001001011101000011110000010000101001101001012122112212112211222111221112121111122121111221112221212122122122212122211111111111111111111", "positions_angstrom": [[3.743, 9.258, 7.597], [4.112, 1.211, 11.052], [0.996, 9.025, 6.756], [0.592, 3.902, 12.831], [5.669, 6.847, 7.763], [3.729, 0.395, 7.811], [1.188, 6.043, 6.436], [9.689, 3.949, 6.205], [8.177, 8.334, 13.585], [1.208, 8.073, 10.716], [5.772, 8.824, 12.348], [8.729, 1.509, 9.627], [0.675, 8.544, 13.297], [0.537, 5.112, 11.781], [6.398, 7.084, 9.188], [7.804, 7.654, 11.142], [0.529, 2.34, 18.274], [7.57, 3.573, 11.224], [0.371, 4.642, 10.244], [9.164, 0.763, 10.964], [6.122, 2.845, 11.146], [8.36, 3.288, 12.594], [3.985, 4.706, 6.558], [4.849, 9.766, 14.595], [2.745, 0.534, 11.571], [5.349, 4.508, 5.632], [6.988, 3.467, 7.466], [8.557, 3.097, 10.018], [1.784, 1.572, 12.365], [10.188, 5.199, 8.871], [9.614, 4.097, 7.832], [10.005, 0.451, 13.951], [8.946, 6.193, 9.155], [3.477, 3.138, 6.796], [1.611, 3.352, 15.258], [4.702, 2.614, 8.878], [4.776, 0.779, 15.217], [8.853, 7.534, 14.834], [4.641, 2.641, 10.518], [4.295, 1.884, 7.493], [4.395, 8.964, 13.26], [2.595, 9.152, 6.448], [4.532, 5.652, 7.808], [8.241, 4.316, 5.5], [0.747, 9.041, 8.366], [3.669, 3.771, 11.164], [0.816, 7.467, 12.138], [7.676, 7.312, 15.911], [1.87, 6.115, 12.156], [8.18, 1.117, 6.461], [0.695, 7.567, 6.089], [9.844, 1.242, 8.471], [0.072, 10.287, 6.268], [0.232, 5.026, 5.619], [1.894, 10.521, 10.29], [2.716, 5.594, 6.033], [6.854, 4.629, 6.314], [5.634, 1.477, 6.681], [7.288, 1.22, 8.872], [6.419, 6.433, 13.143], [9.772, 1.103, 6.819], [7.04, 7.807, 12.552], [5.046, 8.304, 7.261], [3.22, 8.6, 8.99], [7.149, 5.132, 10.822], [7.644, 6.484, 10.058], [6.85, 6.189, 6.824], [1.763, 9.076, 9.607], [0.929, 5.877, 8.047], [10.278, 2.436, 6.021], [0.311, 9.677, 14.479], [7.044, 1.832, 7.376], [4.269, 0.664, 16.766], [2.191, 2.493, 22.168], [4.581, 0.73, 18.896], [0.942, 5.985, 23.755], [5.045, 4.24, 24.178], [8.551, 7.761, 20.584], [1.798, 9.533, 19.994], [-0.204, 4.236, 24.181], [0.943, 2.488, 23.755], [3.282, 0.81, 20.493], [7.44, 2.487, 22.169], [8.692, 5.878, 18.495], [5.853, 9.65, 18.479], [8.854, 7.736, 22.65], [6.192, 2.488, 23.755], [5.514, 4.46, 16.849], [1.865, 2.477, 20.031], [-0.202, 7.736, 24.175], [3.605, 7.74, 22.65], [4.719, 9.489, 22.365], [3.384, 4.185, 20.492], [0.252, 4.751, 15.579], [9.327, 3.832, 16.44], [-0.202, 0.738, 24.178], [7.439, 5.991, 22.168], [8.53, 0.692, 20.39], [8.665, 4.239, 20.542], [4.611, 4.104, 18.587], [2.238, 4.241, 24.127], [4.524, 7.916, 18.601], [-0.532, 5.984, 22.365], [3.698, 1.717, 14.531], [3.38, 7.726, 20.537], [0.991, 7.576, 19.673], [7.233, 9.406, 20.054], [5.049, 7.783, 16.756], [-0.53, 2.488, 22.364], [2.189, 9.487, 22.167], [0.896, 4.383, 19.906], [8.855, 4.236, 22.652], [0.754, 0.79, 20.318], [6.142, 7.496, 19.746], [9.638, 0.721, 18.615], [3.268, 9.538, 18.633], [7.489, 0.741, 24.126], [0.941, 9.486, 23.752], [7.516, 6.02, 20.096], [6.025, 0.734, 20.386], [3.235, 2.485, 18.462], [8.855, 0.738, 22.651], [5.047, 0.738, 24.18], [6.191, 5.989, 23.754], [7.136, 2.494, 20.113], [2.24, 7.738, 24.125], [2.24, 6.0, 20.075], [2.239, 0.74, 24.12], [5.844, 2.332, 18.451], [7.486, 4.239, 24.123], [3.605, 4.239, 22.651], [6.146, 4.422, 19.864], [7.49, 7.738, 24.127], [7.439, 9.49, 22.169], [-0.648, 4.198, 18.59], [4.719, 2.488, 22.366], [2.19, 5.988, 22.168], [5.048, 7.741, 24.178], [3.926, 7.484, 13.638], [-0.534, 9.487, 22.365], [6.344, 1.138, 15.288], [3.607, 0.738, 22.649], [6.193, 9.488, 23.756], [4.718, 5.99, 22.364], [3.628, 5.974, 18.545], [8.578, 0.808, 16.896], [7.305, 2.753, 16.543], [8.442, 9.312, 18.453], [5.344, 6.168, 15.261], [1.578, 10.033, 15.354], [9.996, 1.878, 12.487], [7.061, 9.57, 16.454], [4.086, 4.717, 13.821], [10.051, 6.416, 11.99], [2.744, 3.203, 13.396], [8.465, 2.661, 18.636], [3.247, 9.743, 12.427], [-0.427, 7.736, 17.888], [2.017, 1.418, 16.455], [0.593, 9.843, 18.267], [0.631, 5.524, 17.336], [9.823, 6.268, 14.668], [4.38, 5.839, 11.974], [9.788, 8.748, 15.5]]}, "notes_on_the_results": {"known_limit": "Where our DFT code holds a lanthanide's 4f shell in the core, it uses pslibrary's PAW files with an added f projector. That projector was set by agreement with VASP, so a repeat in VASP isn't wholly independent. "}, "run_times": ["melt and quench of 2 cells with the learned potential PET-MAD, 64 runs (164 atoms): 2,383 to 6,488 s each on 4 vCPUs (AMD EPYC, Intel Xeon).", "r²SCAN relaxation in our DFT code, 128 runs (164 atoms): 178 to 1,226 s each on 16 vCPUs (AMD EPYC, Intel Xeon).", "HSE06 single point in our DFT code, 4 runs (164 atoms): 500 to 1,017 s each on 16 vCPUs (AMD EPYC, Intel Xeon)."]}